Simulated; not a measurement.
{"formula": "Ta2MoCr", "space_group": "P4/mmm", "property": "electric field gradients and quadrupole couplings", "method": {"name": "r²SCAN", "program": "dft", "known_error": "In our tests on 74 crystals, none a known magnet or with a U, 83 quadrupole couplings lay typically 10% from the measured ones, but small ones can be far off, and in four salts with nearly degenerate d orbitals Fe's Mössbauer splittings were mostly 1.6 to 3 times too large."}, "notes": ["The gradients are for atoms at rest. Vzz is the tensor's principal value of largest size. A coupling is the size of eQVzz/h, for the isotope's tabulated quadrupole moment Q (Stone, IAEA, INDC(NDS)-0833, 2021).", "Spin–orbit coupling is left out, which can move the gradients at and beside Ta. In our tests it moved some heavy elements' by next to nothing, and Bi's in Bi₂Se₃ by over half.", "The gradients are those of the magnetic state, whose order, uneven filling of the orbitals or slight distortion can give a site a gradient or an asymmetry that the structure's symmetry forbids. Where it makes a site's atoms differ, the largest is given. An NQR line leaves out the hyperfine field of that order, which would split it.", "The remaining notes are on the crystal's structure and ground state.", "r²SCAN puts the magnetic metals Cr, Fe and Co too low in energy beside many of their compounds, so one that has been made can seem unstable, most of all where that element is among its competing phases.", "r²SCAN can give a metal moments that are too large, or that the real one lacks, and can choose the wrong order."], "caution": "Some of these results are doubtful; see the notes after them.", "structure": {"cell": {"a": 3.16, "c": 6.324}, "sites": [["Ta", "2g", 0, 0, 0.2561], ["Mo", "1c", 0.5, 0.5, 0], ["Cr", "1d", 0.5, 0.5, 0.5]], "relaxed_in": "r²SCAN", "starting_structure": "a calculated one from the Alexandria database"}, "values": {"sites": {"Ta": {"Vzz_1e21_V_per_m2": null}, "Mo": {"Vzz_1e21_V_per_m2": 0.27, "asymmetry": 0.0, "isotope": "95Mo", "quadrupole_coupling_size_MHz": 0.144, "highest_NQR_line_MHz": 0.043}, "Cr": {"Vzz_1e21_V_per_m2": -1.04, "asymmetry": 0.0, "Vzz_axis": "along c", "isotope": "53Cr", "quadrupole_coupling_size_MHz": 3.77, "highest_NQR_line_MHz": 1.88}}}, "ground_state": {"method": "r²SCAN", "program": "dft", "energy_above_hull_meV_per_atom": 85, "magnetic_order": "antiferromagnetic"}, "notes_on_the_results": {"notes": ["In 10²¹ V/m², Vzz comes out as +0.08 (asymmetry 0.00) at Ta. That isn't given as a value, since it changes much with the k-points.", "By Löwdin's projections, Cr's d orbitals hold 5.23 electrons, and dxy + dx²−y² − (dxz + dyz)/2 − dz² is −0.05, with z along the axis of Vzz. These counts move charge from anions to cations, so they compare only between sites with like neighbours, and to about 0.03 electron. A positive imbalance makes Vzz more positive, but uneven p orbitals, which aren't counted, often outweigh it.", "At Mo, a coarser mesh of k-points may change the gradient by up to a quarter, or by 0.04 × 10²¹ V/m² where it is small."]}, "run_times": {"this_property": ["r²SCAN single point with electric field gradients, 2 runs (8 atoms, spin-polarised): 40 s (1,452 k-points) and 71 s (3,240 k-points) on 16 vCPUs.", "r²SCAN single point (8 atoms, 1,734 k-points, spin-polarised): 41 s on 16 vCPUs (AMD EPYC).", "Together these used 41 vCPU-minutes."]}}